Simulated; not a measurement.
{"formula": "Ca2Pt3ZnGe4", "space_group": "P-4m2", "property": "Bader charges", "method": {"name": "r²SCAN, with Bader's analysis of the density", "program": "our DFT code", "known_error": "In our tests on over 100 crystals, our DFT code's and VASP's mean charges of an element differed by 0.01 e in the median, and by about 0.3 e at most, in perchlorates, where our DFT code's match a calculation with all the electrons."}, "notes": ["Sites are numbered by element in the order of the structure's list, and are given only where an element's atoms differ by 0.05 e or more.", "A Bader charge is not an oxidation state: in a salt it's usually smaller, and in an alloy it also counts how the atoms share the space.", "Our own script averages the atoms' charges, and gives any maximum of the density on a bond between two like atoms of a non-metal or metalloid to those atoms.", "Electrons between the atoms, as in an electride, count as an atom's unless the density has a maximum there.", "The values leave out spin–orbit coupling."], "structure": {"cell": {"a": 4.27, "c": 10.312}, "sites": [["Ca", "2g", 0, 0.5, 0.2485], ["Pt", "1a", 0, 0, 0], ["Pt", "2g", 0, 0.5, 0.6252], ["Zn", "1b", 0.5, 0.5, 0], ["Ge", "1c", 0.5, 0.5, 0.5], ["Ge", "1d", 0, 0, 0.5], ["Ge", "2g", 0, 0.5, 0.8637]], "relaxed_in": "r²SCAN", "starting_structure": "a calculated one from the Alexandria database"}, "values": {"mean_charges_e": {"Ca": 1.44, "Pt": -1.23, "Zn": 0.23, "Ge": 0.14}, "charges_of_unlike_sites_e": {"Pt1": -1.08, "Pt2": -1.3, "Ge1": 0.42, "Ge2": 0.4, "Ge3": -0.13}, "mean_basin_volumes_Å3": {"Ca": 13.7, "Pt": 25.1, "Zn": 15.2, "Ge": 17.6}}, "ground_state": {"method": "r²SCAN", "program": "our DFT code", "energy_above_hull_meV_per_atom": 26, "magnetic_order": "none"}, "run_times": {"this_property": ["Our DFT code, r²SCAN single point with Bader charges (10 atoms, 486 k-points): 23 s on 4 vCPUs (AMD EPYC)."]}}